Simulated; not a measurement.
{"formula": "Gd2GeBr2", "space_group": "P-3m1", "property": "effective masses", "method": {"name": "r²SCAN+rVV10 without spin–orbit coupling or phonons, as the bare bands' conductivity masses, averaged over each edge's carriers at 300 K", "program": "The DFT code and BoltzTraP2 26.3.1", "known_error": "We have no test on magnets, whose masses depend strongly on the functional."}, "notes": ["A carrier's mass is the harmonic mean over directions.", "The distance to the next band is the least at one k-point, among the states within 0.1 eV of the edge.", "The masses are averaged over magnetic domains.", "Spin–orbit coupling on its heavy atoms can change the masses markedly.", "The moments are held in their order, which a real crystal may have lost at 300 K. Another order, even of nearly the same energy, can halve or double a heavy mass.", "The remaining notes are on the crystal's structure and ground state.", "r²SCAN+rVV10 can choose the wrong magnetic order, or give one to a crystal that really has none."], "caution": "The crystal's structure or ground state is in some doubt; see the notes after the results.", "values": {"electron_mass_mₑ": 0.39, "electron_masses_by_direction_mₑ": {"in the ab plane": 0.29, "along c": 1.2}, "electron_density_of_states_mass_mₑ": 1.0, "effective_density_of_conduction_states_at_300_K_per_cm3": 2.6e+19, "distance_to_the_next_conduction_band_of_its_spin_eV": 0.0, "hole_mass_mₑ": 1.5, "hole_masses_by_direction_mₑ": {"in the ab plane": 1.0, "along c": 23}, "hole_density_of_states_mass_mₑ": 2.5, "effective_density_of_valence_states_at_300_K_per_cm3": 9.8e+19, "distance_to_the_next_valence_band_of_its_spin_eV": 0.01}, "structure": {"cell": {"a": 4.165, "c": 9.822}, "sites": [["Gd", "2d", "1/3", "2/3", 0.1644], ["Ge", "1a", 0, 0, 0], ["Br", "2d", "1/3", "2/3", 0.6574]], "relaxed_in": "r²SCAN+rVV10", "starting_structure": "a calculated one from the Materials Project"}, "ground_state": {"method": "r²SCAN+rVV10", "program": "dft", "energy_above_hull_meV_per_atom": 0, "magnetic_order": "antiferromagnetic"}, "notes_on_the_results": {"notes": ["The magnetic cell is twice as large as the crystal's primitive cell. That folds the bands, so the next band can be the same one, brought from another wavevector.", "The remaining notes are on the crystal's structure and ground state.", "In r²SCAN+rVV10, a gap as narrow as this crystal's is often half the real one, or less."]}, "run_times": {"this_property": ["r²SCAN+rVV10 single point with band energies, 6 runs (10 atoms, 288 k-points, spin-polarised): from 21 s (bands at 52 k-points) to 49 s (bands at 320 k-points) on 16 vCPUs (AMD EPYC), summing to 3.4 min.", "BoltzTraP2, band interpolation and Boltzmann transport (10 atoms, 10 bands, 813 irreducible k-points): 27 s on 4 vCPUs (AMD EPYC).", "Together these used 56 vCPU-minutes."]}}